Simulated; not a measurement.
{"formula": "Ce(HCO2)3", "space_group": "R3m", "property": "relaxed structure and formation energy", "method": {"name": "r²SCAN+U (U = 1 eV on Ce)", "program": "dft", "known_error": "On oxides and halides of Ce and uranium in our tests, it missed measured formation enthalpies by 0.04 eV per atom on average."}, "notes": ["A learned potential took the relaxation's first steps, and DFT finished it. No distortion of lower symmetry was looked for, except any that an order of spins or orbitals brings, so the crystal may be unstable against one.", "The hull is built from a list of measured and predicted phases of these elements, in the same method. Most of those were relaxed by a learned potential and then loosely by DFT, which in a few left the potential's cell as it was.", "The energies of the metals with a U, and of O₂, F₂ and Cl₂, each have a shift that is fitted to measured formation enthalpies.", "The formation energy leaves out zero-point energy, which matters with so much hydrogen.", "An organic compound can lie far above the hull and still keep, since its bonds change only over high barriers.", "A label such as O1 counts that element's sites, in the structure's order.", "The formation energy is relative to Ce's fitted energy, H₂ molecules, graphite and O₂'s fitted energy.", "Our list of phases has no other structure of this formula, so none was compared.", "In our tests on UO₂, CeO₂ and CeF₃, the gap in r²SCAN+U was about 1 to 3 eV too narrow (against the measured gaps in Chen and Kaltsoyannis, J. Phys. Chem. C 126, 11426, 2022; Lukens et al., Chemical Science, 2023; and Itoh et al., Journal of Luminescence, 2009).", "r²SCAN+U can choose the wrong magnetic order, or give one to a crystal that really has none."], "caution": "Some of these results are doubtful; see the notes after them.", "values": {"formation_energy_eV_per_atom": -1.617, "energy_above_hull_meV_per_atom": 121, "band_gap_eV": 1.93, "gap_is_direct": false, "least_direct_gap_eV": 2.0, "density_g_per_cm3": 3.36, "volume_Å3_per_atom": 10.45, "magnetic_order": "ferromagnetic", "kind_of_order_is_decided_in_this_method": false, "net_moment_μB_per_formula_unit": 1.0, "dimensions_of_bonding": 3, "is_polar": true, "nearest_neighbours_Å": {"H–C": 1.1, "C–O": 1.25, "Ce–O": 2.49}, "neighbours": {"Ce": "9 O (3 at 2.49, 3 at 2.59 and 3 at 2.61 Å)", "H": "1 C at 1.10 Å", "C": "1 H at 1.10 Å and 2 O at 1.25 and 1.27 Å (O–C–O 124°)", "O1": "1 C at 1.25 Å and 1 Ce at 2.49 Å", "O2": "1 C at 1.27 Å and 2 Ce at 2.59 and 2.61 Å"}, "lowest_mixture_of_other_formulas": [{"formula": "Ce2(CO3)3", "space_group": "I2_13", "share_of_atoms": 0.538, "formation_energy_eV_per_atom": -2.525, "structure_is_by_analogy": true}, {"formula": "H2O", "space_group": "Cmc2_1", "share_of_atoms": 0.346, "formation_energy_eV_per_atom": -1.094, "structure_is_from": "the Materials Project"}, {"formula": "C", "share_of_atoms": 0.115}], "energy_above_that_mixture_meV_per_atom": 121}, "measured": ["Measured at an unlisted temperature: a = 10.706 Å and c = 4.120 Å (Hennig et al., Inorganic Chemistry, 2013; COD 4336406). The relaxed volume is 0.4% smaller. In the measured cell, the relaxed fractional coordinates put every atom but H within 0.02 Å of its measured place, and every H within 0.11 Å. A measured place of H is often rough, above all where it was found with X-rays, which hardly see H and put it too near the atom that it is bonded to.", "Measured: volume 10.49 Å³/atom (296 K, diffraction)."], "structure": {"cell": {"a": 10.676, "c": 4.128}, "sites": [["Ce", "3a", 0, 0, 0], ["H", "9b", 0.1617, 0.8383, 0.461], ["C", "9b", 0.1804, 0.8196, 0.2085], ["O", "9b", 0.1345, 0.8655, 0.9859], ["O", "9b", 0.2482, 0.7518, 0.1637]], "relaxed_in": "r²SCAN+U (U = 1 eV on Ce)", "before_relaxation": {"source": "a measured one from the Crystallography Open Database", "space_group": "R3m", "cell": {"a": 10.706, "c": 4.12}, "sites": [["Ce", "3a", 0, 0, 0], ["H", "9b", 0.163, 0.837, 0.4348], ["C", "9b", 0.1802, 0.8198, 0.2048], ["O", "9b", 0.1351, 0.8649, 0.9833], ["O", "9b", 0.2485, 0.7515, 0.1638]]}}, "notes_on_the_results": {"notes": ["Another state ties with parallel spins, which are shown by convention.", "The lowest orders that were compared lie within 1 meV per magnetic atom of each other, so in this method the crystal would order only below about 10 K, if at all, unless other pairs of spins couple more strongly.", "Through its 9 O, Ce shares faces with 2 Ce. That count leaves out C.", "The relaxed crystal is itself among the listed phases, one from the Materials Project, and the Materials Project or the COD lists a sample in its space group.", "The magnetic order is undecided, since the lowest states are too close to rank with confidence.", "The gap depends on the order: in r²SCAN+U and on the same k-points, another state, with opposed spins and no net moment, has a gap that is 0.07 eV wider.", "Occupations of the f shells' natural orbitals, out of 1 for each spin, with U = 1 eV on Ce: Ce, majority 1.00, 0.02 × 3, 0.01 × 3 and minority 0.01 × 6, 0.00.", "The electrons with a U may settle in several states, and this is the lowest that a search found in this cell. The orbitals with a U have less symmetry than the starting structure, and the atoms were free to follow. The moment on Ce is the spin alone, without the orbital moment, which opposes the spin and is usually larger.", "The band gap is indirect, from a point near the zone-boundary point k = (1, 0, 0) to the zone-boundary point k = (0.5, 0, 0.5). Both edges of the gap belong to the majority spin. The least direct gap within one spin lies at the zone-boundary point k = (0.5, 0, 0.5). Here k is in the reciprocal axes of the conventional cell."]}, "run_times": {"relaxation_and_ground_state": ["r²SCAN+U single point, 8 runs (13 atoms): from 13 s (54 k-points, spin-polarised, light settings) to 67 s (112 k-points, spin-polarised) on 4 vCPUs, summing to 3.7 min.", "r²SCAN+U single point, 4 runs (spin-polarised, light settings): from 9 s (26 atoms, 54 k-points) to 23 s (52 atoms, 3×3×3 k-mesh) on 16 vCPUs (AMD EPYC), summing to 74 s.", "r²SCAN+U search for the lowest filling of the orbitals, 2 runs (13 atoms, 20 k-points, spin-polarised, light settings): 14 to 46 s each on 4 vCPUs (AMD EPYC).", "r²SCAN+U relaxation, 4 runs (spin-polarised): from 50 s (13 atoms, 320 k-points, 2 steps) to 2.3 min (13 atoms, 112 k-points, 9 steps) on 16 vCPUs (AMD EPYC), summing to 6.1 min.", "r²SCAN+U single point with band energies, 2 runs (13 atoms, 320 k-points, spin-polarised): 24 s (bands at 35 k-points) and 32 s (bands at 80 k-points) on 16 vCPUs (AMD EPYC).", "Together these used 2.5 vCPU-hours."]}}